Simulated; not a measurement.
{"material": "Li(110) on Al-ended Nb₂AlC(0001) (211 MAX structure)", "family": "metal films on conducting carbides and nitrides", "design": {"metal": "Li(110)", "substrate": "Nb2AlC(0001):Al"}, "interface": "Li(110) on Al-ended Nb₂AlC(0001) (211 MAX structure)", "metal_structure": "bcc", "model": "A clean film on a clean face, at 0 K. It is strained to a common cell with at least six of its atoms to a layer, and never to a smaller one or a multiple of that, even where the two lattices match, so it usually meets the face at many different sites. The work of adhesion is the work to part them, or twice the metal's surface energy if that is less. The contact angle follows from it by the Young–Dupré equation.", "method": "r²SCAN+rVV10 with PAW at 450 eV, in the DFT code. The learned potential PET-MAD searched for the face's reconstruction and the film's placing, and DFT relaxed the lowest that it found, with the ceramic's lower half held and the film's outer layers rigid. There is no dipole correction. Each material's crystal and surface energy, and an insulator's band edges, were calculated once beforehand, and aren't among this design's timed runs.", "check_against_measurements": {"summary": "The work of adhesion was compared with published wetting, mostly read at second hand (Samsonov 1980, Xiao 1996, Nicholas 1998, Frage 2002, and others). Nearly all is of liquid drops, whose works were divided by 0.78, the median ratio of the liquids' measured tensions to the calculated surface energies. Only six pairs on these crystals were scored, too few for a verdict. Changes between Ag, Cu, Co and Ni on TiN were 0.89 J/m² off, against 1.68 for predicting none. The one change of substrate was 2.7 J/m² off, against a single doubtful angle for Co on ZrN, so the least change is supported only for a change of metal. On TiN and TiC, Ag, Cu, Co and Sn came out 0.5 to 1.2 J/m² too high. Pairs that reacted in the laboratory or were disputed were left out, though some are allowed here, such as Co on TiC. The angle was not scored, and the height is unchecked. Those six are all on the rock salt structure. Two that were found later, Cu on Mo₂C and Ag on Ti₂SnC, were missed by 0.1 and 0.2 J/m². The second was calculated to wet fully, so its value is just twice silver's surface energy. The other structures are unchecked, as are films of Sb, Bi and compounds.", "properties": {"work of adhesion": {"bar": "missed, with an error in a change of 1.30 J/m² where at most 0.45 was allowed, on 4 independent changes where 8 were needed", "least_change_taken_as_resolved": "1.5 J/m²"}}}, "warnings": ["This face's ending names its highest atoms, or an ionic crystal's highest cation, which needn't make up its whole outer plane."], "caution": "Some of these results are doubtful; see the notes after them.", "work_of_adhesion_J_per_m2": 1.1, "work_to_part_J_per_m2": 2.14, "work_to_part_before_sides_relax_J_per_m2": 2.22, "work_to_part_by_PET_MAD_J_per_m2": 1.85, "given_back_as_sides_relax_J_per_m2": {"film": 0.07, "ceramic": 0.02}, "contact_angle_degrees": 0, "metal_surface_energy_J_per_m2": 0.55, "ceramic_surface_energy_mean_of_both_faces_J_per_m2": 2.66, "first_layer_above_highest_ceramic_atom_angstrom": 2.19, "first_layer_to_nearest_ceramic_atom": {"Li–Nb": {"least_angstrom": 4.42, "mean_angstrom": 4.46, "film_atoms": 10, "film_atoms_near_the_least": 10, "near_means_within_angstrom": 0.35}, "Li–C": {"least_angstrom": 5.93, "mean_angstrom": 5.96, "film_atoms": 10, "film_atoms_near_the_least": 10, "near_means_within_angstrom": 0.35}, "Li–Al": {"least_angstrom": 2.8, "mean_angstrom": 2.81, "film_atoms": 10, "film_atoms_near_the_least": 10, "near_means_within_angstrom": 0.35}}, "in_the_top_angstrom_of_a_cell_of_the_bare_face": "1 Al", "area_angstrom2": 83.2, "film_principal_strains": [0.034, -0.0575], "angle_as_laid_between_film_shortest_in_plane_bond_and_face_shortest_repeat_degrees": 15.3, "k_mesh": [3, 3, 1], "crystals": ["Nb₂AlC is indexed in P63/mmc, with a = 3.099 Å, c = 13.924 Å, as DFT relaxed it. It started from the Materials Project's entry mp-996162, which PET-MAD relaxed first."], "structure_relaxed_by_PET_MAD": {"cell_angstrom": [[-1.549, 8.051, 0.0], [-9.297, -5.368, 0.0], [0.0, 0.0, 32.533]], "elements": ["Nb", "Nb", "Nb", "Nb", "Nb", "Nb", "Nb", "Nb", "Nb", "Nb", "C", "C", "C", "C", "C", "C", "C", "C", "C", "C", "Nb", "Nb", "Nb", "Nb", "Nb", "Nb", "Nb", "Nb", "Nb", "Nb", "Al", "Al", "Al", "Al", "Al", "Al", "Al", "Al", "Al", "Al", "Nb", "Nb", "Nb", "Nb", "Nb", "Nb", "Nb", "Nb", "Nb", "Nb", "C", "C", "C", "C", "C", "C", "C", "C", "C", "C", "Nb", "Nb", "Nb", "Nb", "Nb", "Nb", "Nb", "Nb", "Nb", "Nb", "Al", "Al", "Al", "Al", "Al", "Al", "Al", "Al", "Al", "Al", "Li", "Li", "Li", "Li", "Li", "Li", "Li", "Li", "Li", "Li", "Li", "Li", "Li", "Li", "Li", "Li", "Li", "Li", "Li", "Li", "Li", "Li", "Li", "Li", "Li", "Li", "Li", "Li", "Li", "Li", "Li", "Li", "Li", "Li", "Li", "Li", "Li", "Li", "Li", "Li"], "positions_angstrom": [[-7.746, -0.893, 5.5], [-9.296, 1.791, 5.5], [-4.647, -0.893, 5.5], [-6.196, 1.791, 5.5], [-6.196, -3.577, 5.5], [-3.098, 1.791, 5.5], [-4.647, 4.475, 5.5], [-9.296, -3.577, 5.5], [-1.548, 4.475, 5.5], [-1.548, -0.893, 5.5], [-7.746, -2.682, 6.677], [-9.296, 0.002, 6.677], [-4.647, -2.682, 6.677], [-6.197, 0.002, 6.677], [-7.746, 2.686, 6.677], [-3.098, 0.002, 6.677], [-4.647, 2.686, 6.677], [-9.296, -5.366, 6.677], [-1.548, 2.686, 6.677], [-3.098, 5.369, 6.677], [-6.198, -1.787, 7.939], [-7.747, 0.896, 7.939], [-3.098, -1.787, 7.939], [-4.648, 0.896, 7.939], [-6.198, 3.58, 7.939], [-1.549, 0.896, 7.939], [-3.098, 3.58, 7.939], [-7.747, -4.471, 7.939], [-9.296, -1.787, 7.939], [-1.549, 6.264, 7.939], [-7.747, -0.895, 10.19], [-9.297, 1.789, 10.19], [-4.648, -0.895, 10.19], [-6.198, 1.789, 10.19], [-6.198, -3.578, 10.19], [-3.099, 1.789, 10.19], [-4.648, 4.473, 10.19], [-9.297, -3.578, 10.19], [-1.55, 4.473, 10.19], [-1.55, -0.895, 10.19], [-6.198, -1.787, 12.439], [-7.748, 0.896, 12.439], [-3.1, -1.787, 12.44], [-4.649, 0.896, 12.44], [-6.199, 3.58, 12.439], [-1.551, 0.896, 12.439], [-3.1, 3.581, 12.439], [-7.749, -4.472, 12.438], [-9.298, -1.788, 12.438], [-1.551, 6.264, 12.44], [-7.749, -2.682, 13.687], [-9.298, 0.002, 13.688], [-6.199, 5.37, 13.69], [-6.198, 0.002, 13.691], [-7.748, 2.685, 13.688], [-3.099, 0.0, 13.692], [-4.649, 2.686, 13.689], [-10.848, 2.685, 13.69], [-1.55, 2.686, 13.688], [-3.1, 5.37, 13.691], [-7.748, -0.894, 14.924], [-9.296, 1.789, 14.924], [-4.648, -0.894, 14.929], [-6.197, 1.792, 14.925], [-7.749, 4.474, 14.924], [-3.097, 1.79, 14.925], [-4.649, 4.474, 14.926], [-9.296, -3.577, 14.924], [-1.548, 4.473, 14.925], [-3.097, 7.157, 14.93], [-6.213, -1.789, 17.173], [-7.738, 0.897, 17.168], [-4.645, 6.252, 17.178], [-4.639, 0.905, 17.173], [-6.214, 3.587, 17.171], [-1.536, 0.902, 17.175], [-3.107, 3.573, 17.172], [-9.299, 3.573, 17.172], [-9.304, -1.798, 17.176], [-1.527, 6.252, 17.177], [-13.911, 4.441, 19.434], [-10.82, 4.448, 19.455], [-7.777, 4.5, 19.445], [-13.993, -0.904, 19.438], [-12.372, 1.765, 19.411], [-9.248, 1.784, 19.43], [-15.469, -3.546, 19.421], [-10.885, -0.929, 19.444], [-9.34, 7.195, 19.419], [-15.518, 1.821, 19.41], [-15.027, 4.428, 22.081], [-12.065, 5.298, 22.043], [-9.087, 5.976, 22.059], [-15.404, 1.402, 22.131], [-12.495, 2.38, 22.112], [-9.536, 3.111, 22.056], [-15.86, -1.547, 22.058], [-12.889, -0.622, 22.077], [-9.972, 0.181, 22.056], [-7.088, 0.871, 22.051], [-14.147, 2.83, 24.577], [-11.203, 3.635, 24.577], [-8.259, 4.44, 24.577], [-14.612, -0.122, 24.577], [-11.668, 0.683, 24.577], [-8.724, 1.488, 24.577], [-15.076, -3.074, 24.577], [-12.132, -2.269, 24.577], [-10.738, 6.587, 24.577], [-17.091, 2.025, 24.577], [-15.386, 3.903, 27.033], [-12.442, 4.708, 27.033], [-9.498, 5.514, 27.033], [-15.851, 0.951, 27.033], [-12.907, 1.756, 27.033], [-9.963, 2.562, 27.033], [-16.316, -2.001, 27.033], [-13.372, -1.196, 27.033], [-10.428, -0.391, 27.033], [-7.484, 0.414, 27.033]]}, "structure_relaxed_by_DFT": {"cell_angstrom": [[-1.549, 8.051, 0.0], [-9.297, -5.368, 0.0], [0.0, 0.0, 32.533]], "elements": ["Nb", "Nb", "Nb", "Nb", "Nb", "Nb", "Nb", "Nb", "Nb", "Nb", "C", "C", "C", "C", "C", "C", "C", "C", "C", "C", "Nb", "Nb", "Nb", "Nb", "Nb", "Nb", "Nb", "Nb", "Nb", "Nb", "Al", "Al", "Al", "Al", "Al", "Al", "Al", "Al", "Al", "Al", "Nb", "Nb", "Nb", "Nb", "Nb", "Nb", "Nb", "Nb", "Nb", "Nb", "C", "C", "C", "C", "C", "C", "C", "C", "C", "C", "Nb", "Nb", "Nb", "Nb", "Nb", "Nb", "Nb", "Nb", "Nb", "Nb", "Al", "Al", "Al", "Al", "Al", "Al", "Al", "Al", "Al", "Al", "Li", "Li", "Li", "Li", "Li", "Li", "Li", "Li", "Li", "Li", "Li", "Li", "Li", "Li", "Li", "Li", "Li", "Li", "Li", "Li", "Li", "Li", "Li", "Li", "Li", "Li", "Li", "Li", "Li", "Li", "Li", "Li", "Li", "Li", "Li", "Li", "Li", "Li", "Li", "Li"], "positions_angstrom": [[-7.746, -0.893, 5.5], [-9.296, 1.791, 5.5], [-4.647, -0.893, 5.5], [-6.196, 1.791, 5.5], [-6.196, -3.577, 5.5], [-3.098, 1.791, 5.5], [-4.647, 4.475, 5.5], [-9.296, -3.577, 5.5], [-1.548, 4.475, 5.5], [-1.548, -0.893, 5.5], [-7.746, -2.682, 6.677], [-9.296, 0.002, 6.677], [-4.647, -2.682, 6.677], [-6.197, 0.002, 6.677], [-7.746, 2.686, 6.677], [-3.098, 0.002, 6.677], [-4.647, 2.686, 6.677], [-9.296, -5.366, 6.677], [-1.548, 2.686, 6.677], [-3.098, 5.369, 6.677], [-6.198, -1.787, 7.939], [-7.747, 0.896, 7.939], [-3.098, -1.787, 7.939], [-4.648, 0.896, 7.939], [-6.198, 3.58, 7.939], [-1.549, 0.896, 7.939], [-3.098, 3.58, 7.939], [-7.747, -4.471, 7.939], [-9.296, -1.787, 7.939], [-1.549, 6.264, 7.939], [-7.747, -0.895, 10.19], [-9.297, 1.789, 10.19], [-4.648, -0.895, 10.19], [-6.198, 1.789, 10.19], [-6.198, -3.578, 10.19], [-3.099, 1.789, 10.19], [-4.648, 4.473, 10.19], [-9.297, -3.578, 10.19], [-1.55, 4.473, 10.19], [-1.55, -0.895, 10.19], [-6.197, -1.786, 12.43], [-7.746, 0.896, 12.43], [-3.098, -1.787, 12.433], [-4.647, 0.896, 12.432], [-6.196, 3.581, 12.43], [-1.549, 0.895, 12.432], [-3.098, 3.58, 12.431], [-7.747, -4.472, 12.429], [-9.296, -1.787, 12.429], [-1.55, 6.263, 12.431], [-7.748, -2.681, 13.68], [-9.298, 0.001, 13.682], [-6.198, 5.371, 13.684], [-6.198, 0.001, 13.685], [-7.746, 2.686, 13.68], [-3.098, -0.0, 13.687], [-4.647, 2.685, 13.683], [-10.846, 2.683, 13.683], [-1.548, 2.684, 13.681], [-3.099, 5.368, 13.685], [-7.751, -0.894, 14.921], [-9.294, 1.79, 14.92], [-4.651, -0.892, 14.926], [-6.198, 1.792, 14.92], [-7.751, 4.475, 14.917], [-3.097, 1.79, 14.922], [-4.652, 4.473, 14.922], [-9.296, -3.58, 14.918], [-1.55, 4.471, 14.921], [-3.097, 7.156, 14.926], [-6.22, -1.792, 17.187], [-7.73, 0.899, 17.185], [-4.653, 6.254, 17.188], [-4.638, 0.924, 17.186], [-6.227, 3.592, 17.186], [-1.531, 0.899, 17.19], [-3.113, 3.582, 17.188], [-9.295, 3.578, 17.188], [-9.306, -1.812, 17.189], [-1.515, 6.247, 17.188], [-13.894, 4.464, 19.38], [-10.82, 4.444, 19.402], [-7.779, 4.504, 19.394], [-13.994, -0.91, 19.377], [-12.369, 1.734, 19.356], [-9.262, 1.782, 19.38], [-15.476, -3.546, 19.376], [-10.865, -0.926, 19.38], [-9.339, 7.189, 19.375], [-15.516, 1.833, 19.35], [-15.055, 4.392, 22.029], [-12.078, 5.286, 22.006], [-9.102, 5.966, 22.018], [-15.451, 1.376, 22.088], [-12.534, 2.359, 22.071], [-9.569, 3.096, 22.018], [-15.887, -1.569, 22.013], [-12.917, -0.654, 22.031], [-10.02, 0.176, 22.007], [-7.122, 0.847, 22.012], [-14.131, 2.84, 24.538], [-11.187, 3.645, 24.538], [-8.243, 4.451, 24.538], [-14.596, -0.112, 24.538], [-11.652, 0.693, 24.538], [-8.708, 1.498, 24.538], [-15.061, -3.064, 24.538], [-12.117, -2.259, 24.538], [-10.722, 6.598, 24.538], [-17.075, 2.035, 24.538], [-15.371, 3.914, 26.995], [-12.427, 4.719, 26.995], [-9.483, 5.524, 26.995], [-15.836, 0.962, 26.995], [-12.892, 1.767, 26.995], [-9.948, 2.572, 26.995], [-16.3, -1.99, 26.995], [-13.356, -1.185, 26.995], [-10.412, -0.38, 26.995], [-7.468, 0.425, 26.995]]}, "work_of_adhesion_is_capped": "The calculated work to part is larger than the metal's own work of cohesion, so the work of adhesion is the latter. The work to part is the interface's, and a margin of under about 0.1 J/m² doesn't settle which would break first.", "notes_on_the_results": {"warnings": ["The first layer's atoms have moved sideways against one another by 1.1 Å in rms, so that layer has turned or rearranged under the rest of the film, and the results are for that structure. In PET-MAD this placing takes 1.85 J/m² to part, against a median of 1.84 for all 16."]}, "run_times": ["search of a film's placings with PET-MAD (120 atoms): 100 s on 16 vCPUs (AMD EPYC).", "r²SCAN+rVV10 relaxation of a slab, 5 runs (40 to 120 atoms): 26 to 117 s each on 16 vCPUs (AMD EPYC, Intel Xeon)."]}